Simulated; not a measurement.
{"formula": "NiCo3Se8", "space_group": "C2/m", "property": "plasma frequency and Fermi velocity", "method": {"name": "r²SCAN+rVV10", "program": "The DFT code and BoltzTraP2 26.3.1", "known_error": "In our tests on 28 metals, its plasma frequencies missed the measured ones by 13% in the median and were mostly too high, most of all in the magnets Fe and FeSn, at 1.7 and 2.6 times the measured."}, "notes": ["BoltzTraP2 interpolated the bands from 5821 irreducible k-points. The sums over the Fermi surface are at 300 K, without spin–orbit coupling. The plasma frequency is Drude's, unscreened. All electrons are taken to have one mean free path λ, which isn't calculated. Correlations that make electrons heavier are left out."], "values": {"plasma_frequency_eV": 3.74, "rms_fermi_velocity_1e5_m_per_s": 4.11, "resistivity_times_mean_free_path_1e-16_ohm_m2": 16.3, "lowest_plasma_frequency_eV": 2.81, "highest_plasma_frequency_eV": 4.16, "resistivity_times_mean_free_path_along_best_axis_1e-16_ohm_m2": 13.4, "resistivity_times_mean_free_path_along_worst_axis_1e-16_ohm_m2": 27.3}, "structure": {"cell": {"a": 10.162, "b": 6.978, "c": 7.87, "beta": 129.92}, "sites": [["Ni", "2a", 0, 0, 0], ["Co", "2b", 0, 0.5, 0], ["Co", "4f", 0.25, 0.25, 0.5], ["Se", "4i", 0.0476, 0, 0.3382], ["Se", "4i", 0.4543, 0, 0.6647], ["Se", "8j", 0.2039, 0.2523, 0.1669]], "relaxed_in": "r²SCAN+rVV10", "starting_structure": "a calculated one from the Alexandria database"}, "ground_state": {"method": "r²SCAN+rVV10", "program": "dft", "energy_above_hull_meV_per_atom": 33, "magnetic_order": "none"}, "notes_on_the_results": {"notes": ["The plasma frequency is 4.16 eV at 4° from the normal to the ab plane, 4.10 along b and 2.81 at 4° from a, with a root mean square of 3.74. On their own k-mesh, these sums have 0.57 states per eV and atom at the Fermi level.", "The resistivity times λ is 13.4 × 10⁻¹⁶ Ω m² at 3° from the normal to the ab plane, 13.7 along b and 27.3 at 3° from a, with a harmonic mean of 16.3."]}, "run_times": {"this_property": ["r²SCAN+rVV10 single point with band energies, 14 runs (12 atoms, 245 k-points): from 15 s (bands at 97 k-points) to 58 s (bands at 320 k-points) on 16 vCPUs, summing to 9.2 min.", "BoltzTraP2, band interpolation and Boltzmann transport, 4 runs (12 atoms, 5 bands): from 5 s (97 irreducible k-points) to 18 s (2,090 irreducible k-points) on 4 vCPUs (Intel Xeon), summing to 38 s.", "BoltzTraP2, band interpolation and Boltzmann transport (12 atoms, 5 bands, 5,821 irreducible k-points): 78 s on 32 vCPUs (AMD EPYC).", "Together these used 3.2 vCPU-hours."]}}